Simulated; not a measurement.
{"formula": "Mg3BeAl8O16", "space_group": "P6_3mc", "property": "lattice thermal conductivity", "of": {"temperature_K": 300}, "method": {"name": "the phonons' Boltzmann equation with three-phonon, four-phonon and isotope scattering, and wave-like tunnelling between branches, on forces from r²SCAN", "program": "The DFT code, phono3py 4.13 and FourPhonon 1.3, with our own scripts for the force constants", "known_error": "In our test of r²SCAN near 300 K on 44 crystals that are bonded in three dimensions, it lay typically 13% above single crystals' measured values and 50% above polycrystals', and one in ten was off by a factor of 2."}, "notes": ["The conductivity is a mean over directions, for the perfect lattice as it is at 0 K, whether or not that survives to this temperature.", "The force constants were fitted to the forces in 26 randomly displaced supercells, with Born charges found by perturbation theory with r²SCAN.", "The strongest bonds set the cubic forces' share, which says little of a loosely held atom.", "The carriers' medians are weighted by the heat that each mode carries, and that of the free path needn't be the product of the other two. These medians follow whichever modes still carry the heat, so more scattering can raise them.", "Branches are counted from the lowest at each wavevector.", "The phonons' mesh has 75 wavevectors, and a listed mode's share of the heat is that of all its equivalent wavevectors together. The modes nearest Γ also stand for the longer waves that the mesh misses, so their shares, and those of the lowest frequencies, depend on the mesh.", "Tunnelling between branches is in the conductivity, and is left out of the shares of the heat and of the medians.", "The crystal is taken as perfectly ordered, and any mixing of its elements on one kind of site, as in a solid solution, would usually lower the conductivity, and greatly if their masses differ widely.", "An element's sites are numbered in the order in which the structure lists them.", "Wavevectors q are in the reciprocal axes of the conventional cell.", "The remaining notes are on the crystal's structure and ground state.", "The gap in r²SCAN is typically 20 to 30% too narrow, by our tests."], "caution": "The crystal's structure or ground state is in some doubt; see the notes after the results.", "values": {"conductivity_W_per_m_K": 23, "conductivity_by_axis_W_per_m_K": {"a": 23, "b": 23, "c": 23}, "isotopically_pure_conductivity_W_per_m_K": 24, "conductivity_in_100_nm_grains_W_per_m_K": 12, "conductivity_by_axis_within_one_100_nm_grain_W_per_m_K": {"a": 13, "b": 13, "c": 9.8}, "frequency_below_which_heat_is_carried_in_100_nm_grains_cm-1": {"50%": 144, "90%": 274}, "percent_of_heat_by_the_lowest_three_branches_in_100_nm_grains": 36, "lattice_thermal_diffusivity_mm2_per_s": 7.9, "isochoric_heat_capacity_MJ_per_m3_K": 2.92, "heat_carriers": {"median_free_path_nm": 88, "median_speed_km_per_s": 5.4, "median_lifetime_ps": 12, "percent_of_heat_capacity_that_carries_half_the_heat": 0.94}, "frequency_below_which_heat_is_carried_cm-1": {"50%": 129, "90%": 206}, "percent_of_heat_by_frequency_cm-1": {"0 to 100": 39, "100 to 150": 33, "150 to 200": 17, "200 to 250": 4, "250 to 300": 3, "over 300": 4}, "percent_of_heat_by_branch": {"1": 16, "2": 20, "3": 6, "4": 9, "5": 16, "6": 11, "7 to 168": 22}, "modes_that_carry_the_most_heat": [{"branch": 2, "at": "q = (1/5, 0, 1/3)", "equivalent_wavevectors": 12, "frequency_cm-1": 86, "speed_km_per_s": 6.0, "lifetime_ps": 24, "percent_of_heat": 9.6}, {"branch": 6, "at": "q = (1/5, 0, 1/3)", "equivalent_wavevectors": 12, "frequency_cm-1": 144, "speed_km_per_s": 9.1, "lifetime_ps": 9.9, "percent_of_heat": 8.7}, {"branch": 5, "at": "q = (0, 0, 1/3)", "equivalent_wavevectors": 2, "frequency_cm-1": 65, "speed_km_per_s": 11, "lifetime_ps": 79, "percent_of_heat": 7.3}, {"branch": 1, "at": "q = (1/5, 0, 1/3)", "equivalent_wavevectors": 12, "frequency_cm-1": 83, "speed_km_per_s": 5.4, "lifetime_ps": 19, "percent_of_heat": 6.1}, {"branch": 5, "at": "q = (1/5, 0, 0)", "equivalent_wavevectors": 6, "frequency_cm-1": 134, "speed_km_per_s": 8.3, "lifetime_ps": 12, "percent_of_heat": 5.4}, {"branch": 4, "at": "q = (1/5, 0, 1/3)", "equivalent_wavevectors": 12, "frequency_cm-1": 114, "speed_km_per_s": 6.0, "lifetime_ps": 22, "percent_of_heat": 4.9}, {"branch": 2, "at": "q = (1/5, 0, 0)", "equivalent_wavevectors": 6, "frequency_cm-1": 76, "speed_km_per_s": 5.4, "lifetime_ps": 22, "percent_of_heat": 4.2}, {"branch": 1, "at": "q = (1/5, 0, 0)", "equivalent_wavevectors": 6, "frequency_cm-1": 71, "speed_km_per_s": 5.2, "lifetime_ps": 22, "percent_of_heat": 4.0}], "heat_capacity_weighted_anharmonic_linewidth_percent_of_frequency": 0.68, "cubic_forces_at_classical_thermal_displacements_percent_of_harmonic": 12, "four_phonon_percent_of_heat_carrying_phonons_scattering": 2, "tunnelling_percent_of_conductivity": 4}, "structure": {"cell": {"a": 5.68, "c": 18.323}, "sites": [["Mg", "2a", 0, 0, 0], ["Mg", "2a", 0, 0, 0.2008], ["Mg", "2b", "1/3", "2/3", 0.2665], ["Be", "2b", "1/3", "2/3", 0.0038], ["Al", "2b", "1/3", "2/3", 0.4506], ["Al", "2b", "1/3", "2/3", 0.733], ["Al", "6c", 0.1669, 0.8331, 0.8609], ["Al", "6c", 0.4984, 0.5016, 0.1066], ["O", "2a", 0, 0, 0.3088], ["O", "2b", "1/3", "2/3", 0.1615], ["O", "2b", "1/3", "2/3", 0.5483], ["O", "2b", "1/3", "2/3", 0.9165], ["O", "6c", 0.1618, 0.8382, 0.4175], ["O", "6c", 0.1853, 0.8147, 0.0476], ["O", "6c", 0.1857, 0.8143, 0.6657], ["O", "6c", 0.4807, 0.5193, 0.8003]], "relaxed_in": "r²SCAN", "starting_structure": "a measured one from the Crystallography Open Database"}, "ground_state": {"method": "r²SCAN", "program": "dft", "energy_above_hull_meV_per_atom": 0, "magnetic_order": "none"}, "notes_on_the_results": {"notes": ["The conductivity would be 2% higher without four-phonon scattering, and unchanged in the relaxation-time approximation.", "Our own correction for the longest sound waves, which phono3py's mesh samples poorly, gives 14% of the conductivity.", "The grains' walls are taken to scatter every phonon. The conductivity in grains includes 0.89 W/(m K) of tunnelling, which was calculated again with the walls' scattering added to the modes' widths. The values by axis within one grain include tunnelling.", "Tunnelling isn't calculated again for the mean values without four-phonon scattering and with one isotope of each element, but is held at 0.87 W/(m K).", "By the fitted force constants, the lowest optical mode at Γ is 91 cm⁻¹, moving the atoms mostly perpendicular to c, with 47% of its kinetic energy on O (15% on O5) and 42% on Al (23% on Al3); and the lowest mode of the waves that double the cell, at A, is 48 cm⁻¹, moving the atoms mostly perpendicular to c, with 46% of its kinetic energy on O, 39% on Al (15% on Al3 and 15% on Al4) and 13% on Mg. A mode can be low because its atoms are heavy, so these shares needn't show which atom is held most loosely.", "A separate calculation of its harmonic spectrum, by frozen waves, found no imaginary mode at its own wavevectors.", "The remaining notes are on the crystal's structure and ground state.", "Learned potentials relaxed some other structures of this formula and put them higher, and DFT didn't calculate them, so one may still be lower."]}, "run_times": {"this_property": ["Drawing of randomly displaced supercells: 4 s on 4 vCPUs (AMD EPYC).", "r²SCAN single point, 30 runs: from 11 s (168 atoms, 4 k-points) to 58 s (280 atoms, 4 k-points) on 16 vCPUs, summing to 16 min.", "r²SCAN DFPT permittivity and Born charges with their ground state (56 atoms, 32 k-points, further k-points of its own for the field's response): 22 s on 16 vCPUs (AMD EPYC).", "phono3py and FourPhonon, phonon Boltzmann transport with three-phonon scattering and randomly sampled four-phonon processes, after a fit of force constants to given forces (56 atoms, 75 three-phonon q-points): 11 min on 16 vCPUs (AMD EPYC).", "Together these used 7.4 vCPU-hours."]}}